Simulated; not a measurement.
{"step": "CHCCHCC* → CHCC* + CHC*", "face": "CoAl(110)", "about": "Part of a network of reactions for the thermal atomic layer deposition of CoAl on itself. The slab was cut from the crystal at rev-vdW-DF2's lattice (a = 2.839 Å), and is 6.2 Å thick, with its lowest 50% of atoms held and Al and Co outermost. It's the face that NiAl and RhAl have lowest in rev-vdW-DF2, and its surface energy is 5% above that of CoAl's own lowest, (210), at the middle of the film's range of chemical potentials. In rev-vdW-DF2's tests of this slab with Cl, CO and an adatom, a finer k-mesh than the energies' moved an energy of adsorption by up to 0.02 eV (0.8%), a wider cell (where the site was the same) by 0.006 eV (0.3%), and more held layers by 0.04 eV (1.9%), where the percentages are of those energies' mean size. The clean slab has no moment in rev-vdW-DF2, but r²SCAN+rVV10 has a magnetic state that is 41 meV an atom lower, which isn't used.", "method": "Plane-wave PAW DFT in our DFT code. rev-vdW-DF2 made the structures and vibrations, from starts that learned potentials proposed, and r²SCAN+rVV10, optB88-vdW and RPBE are single points on those structures. optB88-vdW is close kin to rev-vdW-DF2, so their agreement shows little, and RPBE has no dispersion, so it binds large fragments too weakly. A star marks what is adsorbed. Each fragment is alone in its cell on a clean face, where a film that grows is crowded and rough. Energies are electronic, with no zero-point energy unless they say so. The slab is Al32Co32, with its lowest 32 atoms held, in a cell of 0.91 nm² by 22.5 Å, with a dipole correction. Its k-mesh is 2×2 shifted for structures and 3×3 shifted for energies, which are extrapolated from a Gaussian smearing of 0.2 eV. Each energy had a search for lower electronic states. rev-vdW-DF2's also tested for a magnet, and the other methods have spin only where it found one. Wavenumbers are with the slab held still, so by the reduced mass the stretch of a bond to one of its atoms is too low, by up to about half where that atom is much the lighter. Reactants and products are each at their lowest found, and apart, from runs that aren't among those timed here. Atoms count as bonded within 1.22 times the sum of their covalent radii plus 0.1 Å, and hollows of different stacking aren't told apart.", "search": "The learned potential PET-MAD began 18 scans and 40 guesses with the bonds half made, and refined the lowest, which it also tried at 24 other places. Another learned potential climbed from 32 copies of the lowest tops. DFT tried 2 of the lowest paths, and a lower one may exist. Moves between sites and conformers are taken to be faster than the step. One calculator jumped between all these structures, which is the likely cause of any warning on its trajectory's energy.", "known_errors": ["Against 15 barriers of small molecules on Ru, Rh, Ir and NiAl, derived from measurements (three are those of functionals that match molecular beams, one of them RPBE), the mean absolute error was 0.41 eV (46% of the mean size) in rev-vdW-DF2, 0.50 (55%) in r²SCAN+rVV10, 0.35 (39%) in optB88-vdW and 0.16 (18%) in RPBE. On average rev-vdW-DF2 put the 7 from the gas 0.56 eV (77%) too low, the 5 splittings on the surface 0.29 eV (31%) too low and the 3 recombinations 0.28 eV (22%) too high. In rev-vdW-DF2, 29 differences between them of over 0.2 eV (0.87 on average) were 58% off, and 86% had the right sign. So rev-vdW-DF2 missed our pass mark (0.2 eV and 25%, with differences under 50% off and 85% right in sign). RPBE met it. Trends between faces are barely tested. No measured case had a halogen, a precursor or a large ligand, or was on Mo or a silicide.", "A random 162 steps were searched again on PET-MAD alone, about three times as hard and from another seed. In rev-vdW-DF2 its top was over 0.1 eV lower (about 14% of a typical barrier) in 24, and that much higher in 11. Only 10 of the lower ones were converged saddles that lead to the products, and those were at most 0.5 eV lower.", "As a test of the program alone, VASP made r²SCAN+rVV10 single points on the same structures for 1099 steps of smaller fragments without spin. Its barriers differed from our DFT code's by a mean 0.004 eV (0.6% of their mean size), and by at most 0.03."], "outcome": "The top is a saddle that was converged on DFT's forces, with a negative curvature along its mode. DFT relaxations from its two sides gave the structures before and after it. Those could stop at 0.05 eV/Å, so either may be a shelf and no true minimum.", "top_above_the_reactants_eV": {"rev-vdW-DF2": 1.64, "r²SCAN+rVV10": 1.66, "optB88-vdW": 1.63, "RPBE": 1.71, "range": "0.08 eV, 5% of their mean size (0.03 eV without RPBE)"}, "reaction_energy_eV": {"rev-vdW-DF2": 0.85, "r²SCAN+rVV10": 0.85, "optB88-vdW": 0.79, "RPBE": 0.99, "range": "0.20 eV, 23% of their mean size (0.06 eV without RPBE)", "signs": "agree"}, "rates": {"about": "By transition-state theory, at kT/h over the highest in free energy of the top and the two sides, with no tunnelling, diffusion or count of equivalent paths. Where two fragments meet, a constant is per site, and is to be multiplied by both coverages. The adsorbate's atoms vibrate harmonically on a rigid slab, with imaginary modes and those under 50 cm⁻¹ raised to that, which understates the entropy of what is loosely bound.", "°C": [200, 300, 400], "forward": {"rev-vdW-DF2_zero_point_change_to_the_top_eV": -0.07, "rev-vdW-DF2_prefactor_over_the_top_at_300_°C_per_s": "1.0e+13", "log10_rate_constant_per_s": {"rev-vdW-DF2": [-3.8, -0.8, 1.3], "r²SCAN+rVV10": [-4.0, -1.0, 1.2], "optB88-vdW": [-3.7, -0.7, 1.4], "RPBE": [-4.5, -1.4, 0.8], "range": [0.8, 0.7, 0.6], "range_without_RPBE": [0.3, 0.3, 0.2]}}, "backward": {"rev-vdW-DF2_zero_point_change_to_the_top_eV": -0.01, "rev-vdW-DF2_prefactor_over_the_top_at_300_°C_per_s": "5.7e+12", "log10_rate_constant_per_s": {"rev-vdW-DF2": [4.4, 5.9, 6.9], "r²SCAN+rVV10": [4.1, 5.7, 6.7], "optB88-vdW": [3.8, 5.4, 6.5], "RPBE": [5.1, 6.5, 7.4], "range": [1.3, 1.1, 0.9], "range_without_RPBE": [0.6, 0.5, 0.4]}}}, "in_rev-vdW-DF2": {"apart": {"CHCCHCC*": "C to 1 Al and 2 Co (×2); C to 1 Al and 1 Co (×2); C to 1 Al", "CHC*": "C to 1 Al and 2 Co (×2)", "CHCC*": "C to 1 Al and 2 Co (×2); C to 1 Al and 1 Co"}, "along_the_path": {"before": {"eV_against_the_top_on_the_structures_mesh": -1.65, "parting_C3–C5_Å": 1.39, "bonded": "C to 1 Al and 2 Co (×2); C to 1 Al and 1 Co (×2); C to 1 Al"}, "top": {"eV_against_the_top_on_the_structures_mesh": 0.0, "parting_C3–C5_Å": 2.17, "bonded": "C to 1 Al and 2 Co (×3); C to 1 Al and 1 Co (×2)"}, "after": {"eV_against_the_top_on_the_structures_mesh": -0.55, "parting_C3–C5_Å": 3.14, "bonded": "C to 1 Al and 2 Co (×4); C to 1 Co"}}, "at_the_top": {"bonds_to_the_slab_Å": {"C1–Co(s)": [1.8, 2.2], "C1–Al(s)": [2.17], "C2–Co(s)": [2.03], "C2–Al(s)": [2.43], "C3–Co(s)": [2.14], "C3–Al(s)": [2.18], "C5–Co(s)": [1.92, 2.03], "C5–Al(s)": [1.93], "C6–Co(s)": [2.07, 2.09], "C6–Al(s)": [2.2]}, "own_bonds_Å": {"C1–C2": 1.31, "C2–C3": 1.37, "C3–H4": 1.09, "C5–C6": 1.36, "C6–H7": 1.09}, "bader_charge_e": -2.51, "bader_charges_e": {"C1": -0.59, "C2": -0.44, "C3": -0.3, "H4": 0.11, "C5": -0.77, "C6": -0.61, "H7": 0.09}, "work_function_eV": {"clean": 5.0, "with_it": 4.5}, "d_band_centre_of_the_bonded_atoms_when_clean_eV": -0.72, "largest_move_of_a_slab_atom_Å": 0.32, "wavenumbers_cm-1": "211i 216 233 255 310 318 378 422 454 478 488 554 721 763 930 964 1107 1383 1670 3046 3097", "structure_Å": "C1 0.00 0.00 1.24; C2 0.33 1.17 1.74; C3 0.91 2.41 1.68; H4 1.53 2.87 2.45; C5 -0.53 3.93 1.12; C6 -1.54 4.78 1.46; H7 -1.96 5.05 2.43; Al(s) -1.27 1.14 -0.10; Co(s) -0.22 -1.17 -0.11; Co(s) 1.44 1.15 0.04; Al(s) 0.69 3.38 -0.26; Co(s) -1.90 3.49 -0.15; Co(s) -0.36 5.58 -0.05; Al(s) -2.84 5.77 -0.01"}}, "run_times": ["a search for a fragment's poses with the learned potential PET-MAD (71 atoms): 473 s on 16 vCPUs (AMD EPYC).", "a search for a step's saddles with the learned potential PET-MAD (71 atoms): 495 s on 16 vCPUs (AMD EPYC).", "rev-vdW-DF2 search for a saddle and its ends in our DFT code, with the learned potential PET-MAD choosing the steps (71 atoms): 442 s on 16 vCPUs (AMD EPYC).", "rev-vdW-DF2 relaxation of a slab in our DFT code (64 atoms): 17 s on 16 vCPUs (AMD EPYC).", "rev-vdW-DF2 single point on a slab in our DFT code, with a search for lower electronic states, 3 runs (64 to 71 atoms): 11 to 284 s each on 16 vCPUs (AMD EPYC).", "r²SCAN+rVV10 single point on a slab in our DFT code, with a search for lower electronic states, 2 runs (64 to 71 atoms): 62 to 102 s each on 16 vCPUs (AMD EPYC).", "optB88-vdW single point on a slab in our DFT code, with a search for lower electronic states, 2 runs (64 to 71 atoms): 23 to 34 s each on 16 vCPUs (AMD EPYC).", "RPBE single point on a slab in our DFT code, with a search for lower electronic states, 2 runs (64 to 71 atoms): 15 to 28 s each on 16 vCPUs (AMD EPYC).", "searches for saddles and their ends with a learned potential, and not DFT (71 atoms): 18 s on one shared H100.", "rev-vdW-DF2 force constants of an adsorbate by finite differences in our DFT code, 2 runs (71 atoms): 238 to 262 s each on 16 vCPUs (AMD EPYC)."]}